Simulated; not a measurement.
{"fragment": "MoOF3", "formula": "MoOF3", "face": "Mo(321)", "about": "Part of a network of reactions for the thermal atomic layer deposition of Mo on itself. The slab was cut from the crystal at rev-vdW-DF2's lattice (a = 3.149 Å), and is 8.2 Å thick, with its lowest 45% of atoms held. It has narrow (110) terraces, between close-packed steps. In rev-vdW-DF2's tests of this slab with Cl, CO and an adatom, a finer k-mesh than the energies' moved an energy of adsorption by up to 0.02 eV (0.9%), a wider cell (where the site was the same) by 0.010 eV (0.5%), and more held layers by 0.007 eV (0.4%), where the percentages are of those energies' mean size.", "method": "Plane-wave PAW DFT. rev-vdW-DF2 made the structures and vibrations, from starts that learned potentials proposed, and r²SCAN+rVV10, optB88-vdW and RPBE are single points on those structures. optB88-vdW is close kin to rev-vdW-DF2, so their agreement shows little, and RPBE has no dispersion, so it binds large fragments too weakly. A star marks what is adsorbed. Each fragment is alone in its cell on a clean face, where a film that grows is crowded and rough. Energies are electronic, with no zero-point energy unless they say so. The slab is Mo66, with its lowest 30 atoms held, in a cell of 1.11 nm² by 22.5 Å, with a dipole correction. Its k-mesh is 2×2 shifted for structures and 3×3 for energies, which are extrapolated from a Gaussian smearing of 0.2 eV. Each energy had a search for lower electronic states. rev-vdW-DF2's also tested for a magnet, and the other methods have spin only where it found one. Free molecules and solids were relaxed in rev-vdW-DF2 too, in cells and meshes of their own, and each method has one cutoff for them and the slab. Atoms count as bonded within 1.22 times the sum of their covalent radii plus 0.1 Å, and hollows of different stacking aren't told apart. Wavenumbers are with the slab held still, so by the reduced mass the stretch of a bond to one of its atoms is too low, by up to about half where that atom is much the lighter.", "search": "The learned potential PET-MAD relaxed 112 starts, which were made by docking it at random sites. It then tried 96 changes to the lowest. Another learned potential relaxed 144 more starts. DFT relaxed 5 of the proposed structures.", "known_errors": ["Against 9 binding energies of H, O and small molecules on Ru, Rh and Ir, derived from measurements, the mean absolute error was 0.33 eV (29% of the mean size) in rev-vdW-DF2, 0.49 (43%) in r²SCAN+rVV10, 0.33 (29%) in optB88-vdW and 0.29 (25%) in RPBE. In rev-vdW-DF2, all of them were too strong. RPBE's error is mostly that of NH₃ and two alkanes, which it binds too weakly or not at all. In rev-vdW-DF2, 7 differences between them of over 0.2 eV (0.61 on average) were 25% off, and 100% had the right sign. So rev-vdW-DF2 missed our pass mark (0.2 eV and 25%, with differences under 50% off and 85% right in sign). Trends between faces are barely tested. No measured case had a halogen, a precursor or a large ligand, or was on Mo or a compound.", "In all 26 whole reactions that were checked against tabulated enthalpies (of metal halides, carbonyls and RuO₄), all four methods put the way from the gaseous precursor to the film too far uphill, by a mean 1.6 to 1.9 eV a molecule (47% to 57% of the mean size). Their spread doesn't show this error, and how it's shared among the steps is unknown.", "A random 75 early fragments were searched again, about three times as hard and from another seed. In rev-vdW-DF2 that found a state over 0.1 eV lower (3% of a mean formation energy) in 6 of them, by at most 0.8 eV. The larger ones among them had had about 50 to 65 starts on PET-MAD, where later ones have 112."], "first_starts_that_became_something_else_on_PET-MAD": {"MoOF2* + F*": 27, "MoOF* + 2 F*": 4}, "adsorption_energy_eV": {"reaction": "MoOF3(g) → MoOF3*", "unpaired_electrons_in_the_gas": 1, "rev-vdW-DF2": -5.32, "r²SCAN+rVV10": -5.85, "optB88-vdW": -5.31, "RPBE": -3.53, "range": "2.32 eV, 46% of their mean size (0.54 eV without RPBE)", "signs": "agree"}, "formation_energy_eV": {"reaction": "Mo(solid) + 3 HF(g) + H2O(g) → MoOF3* + 2.5 H2(g)", "rev-vdW-DF2": -5.25, "r²SCAN+rVV10": -5.83, "optB88-vdW": -5.61, "RPBE": -3.78, "range": "2.05 eV, 40% of their mean size (0.58 eV without RPBE)", "signs": "agree"}, "desorption": {"about": "Whole, by detailed balance with an ideal gas, assuming that every collision sticks with no barrier, on 15 sites a nm². It may react sooner. The adsorbate's atoms vibrate harmonically on a rigid slab, with imaginary modes and those under 50 cm⁻¹ raised to that, which understates the entropy of what is loosely bound.", "°C": [200, 300, 400], "rev-vdW-DF2_zero_point_change_on_adsorbing_eV": 0.02, "free_energy_of_adsorption_at_10_Pa_eV": {"rev-vdW-DF2": [-3.76, -3.44, -3.13], "r²SCAN+rVV10": [-4.29, -3.97, -3.66], "optB88-vdW": [-3.74, -3.43, -3.11], "RPBE": [-1.97, -1.65, -1.33]}, "log10_rate_constant_per_s": {"rev-vdW-DF2": [-36.2, -26.5, -19.7], "r²SCAN+rVV10": [-41.9, -31.2, -23.7], "optB88-vdW": [-36.1, -26.4, -19.6], "RPBE": [-17.1, -10.7, -6.3], "range": [24.8, 20.5, 17.4], "range_without_RPBE": [5.8, 4.8, 4.1]}}, "in_rev-vdW-DF2": {"bonded": "Mo to 6 Mo; F to 1 Mo (×3); O to 3 Mo", "bonds_to_the_slab_Å": {"Mo1–Mo(s)": [2.54, 2.71, 2.82, 2.93, 3.12, 3.17], "F2–Mo(s)": [2.1], "F3–Mo(s)": [2.09], "F4–Mo(s)": [2.15], "O5–Mo(s)": [2.05, 2.16, 2.26]}, "own_bonds_Å": {"Mo1–F2": 2.1, "Mo1–F3": 2.15, "Mo1–F4": 2.07, "Mo1–O5": 2.08}, "bader_charge_e": -2.03, "bader_charges_e": {"Mo1": 1.14, "F2": -0.68, "F3": -0.69, "F4": -0.69, "O5": -1.11}, "work_function_eV": {"clean": 4.45, "with_it": 4.71}, "d_band_centre_of_the_bonded_atoms_when_clean_eV": -0.2, "largest_move_of_a_slab_atom_Å": 0.16, "wavenumbers_cm-1": "87 119 147 183 192 212 251 281 323 334 365 379 404 433 500", "poses_and_their_eV_above_it_on_the_structures_mesh": [["Mo to 6 Mo; F to 1 Mo (×3); O to 3 Mo", 0.0], ["Mo to 6 Mo; F to 1 Mo (×3); O to 2 Mo", 0.07], ["Mo to 6 Mo; F to 1 Mo (×3); O to 1 Mo", 0.2], ["Mo to 6 Mo; F to 1 Mo (×3); O to 1 Mo", 0.24], ["Mo to 6 Mo; F to 2 Mo; F to 1 Mo (×2); O to 3 Mo", 0.32]], "structure_Å": "Mo1 0.00 0.00 0.84; F2 -0.11 -1.85 1.84; F3 -1.93 0.11 1.77; F4 -0.29 1.98 1.37; O5 1.88 -0.75 0.37; Mo(s) -1.01 0.28 -1.48; Mo(s) 0.99 -1.62 -1.39; Mo(s) 2.00 0.99 -0.70; Mo(s) -0.03 2.75 -0.62; Mo(s) -3.05 -0.44 0.10; Mo(s) -1.02 -2.51 0.07; Mo(s) 3.89 -1.04 -0.64"}, "run_times": ["a search for a fragment's poses with the learned potential PET-MAD (71 atoms): 429 s on 16 vCPUs (AMD EPYC).", "relaxations with a learned potential, and not DFT (71 atoms): 23 s on one shared H100.", "rev-vdW-DF2 relaxation of a slab, 6 runs (66 to 71 atoms): 29 to 341 s each on 16 vCPUs (AMD EPYC, Intel Xeon).", "rev-vdW-DF2 single point on a slab, with a search for lower electronic states, 4 runs (66 to 71 atoms): 15 to 347 s each on 16 vCPUs (AMD EPYC).", "r²SCAN+rVV10 single point on a slab, with a search for lower electronic states, 2 runs (66 to 71 atoms): 109 to 123 s each on 16 vCPUs (AMD EPYC).", "optB88-vdW single point on a slab, with a search for lower electronic states, 2 runs (66 to 71 atoms): 31 to 46 s each on 16 vCPUs (AMD EPYC).", "RPBE single point on a slab, with a search for lower electronic states, 2 runs (66 to 71 atoms): 29 to 37 s each on 16 vCPUs (AMD EPYC).", "rev-vdW-DF2 force constants of an adsorbate by finite differences in the DFT code (71 atoms): 448 s on 16 vCPUs (AMD EPYC)."]}